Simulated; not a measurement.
{"formula": "CaAu2F8", "space_group": "I422", "property": "spin–orbit splittings at the band edges", "method": {"name": "r²SCAN with spin–orbit coupling", "program": "dft", "known_error": "In our tests on 11 semiconductors with no atom heavier than tellurium, r²SCAN's split-off energies were typically 5% under the measured ones (in Carrier and Wei, arXiv:cond-mat/0403409), while its gaps are usually too narrow, and its spin splittings have had only one test against measurement (Sakano et al., arXiv:1205.3005)."}, "notes": ["The bands, and so the gap, were made self-consistent with spin–orbit coupling, with no atom moved.", "Coordinates of k are in the reciprocal axes of the conventional cell.", "The remaining notes are on the crystal's structure and ground state.", "In our tests on compounds of Rh, Ir, Pd, Pt or Au with oxygen or a halogen, the gap in r²SCAN was typically 30 to 50% narrower than HSE06's, which may itself be too wide."], "caution": "Some of these results are doubtful; see the notes after them.", "values": {"r²SCAN_gap_without_the_coupling_eV": 2.54, "r²SCAN_gap_with_the_coupling_eV": 2.48, "valence_top_at": "near k = (0.5, 0.5, 0.08)", "conduction_bottom_at": "near k = (0.48, 0.48, 0)", "valence_spin_splitting_meV": 11, "valence_spin_splitting_coefficient_α_eV_Å": 0.11, "conduction_spin_splitting_meV": 1, "conduction_spin_splitting_coefficient_α_eV_Å": "under 0.05"}, "structure": {"cell": {"a": 5.62, "c": 10.505}, "sites": [["Ca", "2a", 0, 0, 0], ["Au", "4d", 0, 0.5, 0.25], ["F", "16k", 0.1642, 0.3173, 0.8793]], "relaxed_in": "r²SCAN", "starting_structure": "a calculated one, made by putting other elements into a structure from the Materials Project or the Crystallography Open Database and relaxing it with the learned potential PET-OMat"}, "ground_state": {"method": "r²SCAN", "program": "dft", "energy_above_hull_meV_per_atom": 15, "magnetic_order": "none"}, "notes_on_the_results": {"notes": ["r²SCAN's gap with the coupling, 2.48 eV, is well under HSE06's with spin–orbit coupling, 4.16, which can make the spin splittings many times too large.", "Without the coupling, neither edge is a threefold level that lies clear of the other bands, so no split-off energy is given.", "Spins at the valence edge: the band's two branches lie 11 meV apart. The edge lies 0.050 Å⁻¹ from the zone-boundary point k = (0.5, 0.5, 0), where time reversal makes them meet, and 2.2 meV higher than the band there. Near that point they part by 2αk, with a linear coefficient α of 0.11 eV Å along [0 0 1] and next to nothing across it. The spins keep mostly to one axis, along [0 0 1]. Their component along it makes up 97% of their squared length, with each direction of k weighted by its splitting squared. Rashba's pattern makes up 0% of the spins' squared length, with the same weights.", "Spins at the conduction edge: the band's two branches lie 1.4 meV apart. The edge lies 0.033 Å⁻¹ from the zone-boundary point k = (0.5, 0.5, 0), where time reversal makes them meet, and under 1 meV lower than the band there. Near that point they have no splitting that is linear in k, or one with a coefficient under 0.05 eV Å. The fit gives about 0.021, which is too small to be resolved here.", "The remaining notes are on the crystal's structure and ground state.", "The crystal lies 15 meV per atom above another structure of this formula, one built by analogy with a form of CdAu₂F₈, in space group P4/mcc."]}, "run_times": {"this_property": ["r²SCAN+SOC single point with band energies (11 atoms, 75 k-points, with a search for the band edges over many further k-points): 23 s on 16 vCPUs (AMD EPYC)."]}}